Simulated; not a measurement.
{"what": "The passage of one Ar atom from the gas through monolayer 1H-MoSe₂ with O in place of one Se of the upper face.", "series": ["Gases through monolayer 1H-MoSe₂ with O in place of one Se of the upper face (the gas changes)", "Ar through openings in monolayer 1H-MoSe₂ (the opening changes)", "Ar through sheets with O in place of one chalcogen of the upper face (the sheet changes)"], "method": "Plane-wave PAW DFT in VASP 6.6.1, with Gaussian smearing of 0.01 eV, and a correction of the energy for the cell's dipole. Structures, and every value that names no other method, are from r²SCAN+rVV10 on Γ alone, at its own lattice constant. Structures, paths and vibrations are on quicker settings (450 eV, coarser grids and softer datasets), and the values under energies are single points at 500 eV. At each minimum and top the next lower total moment was tried too. So was the next higher, if the free guest and the empty sheet have that much, if moments were opposed, or if the gap for turning a spin was under 1.2 eV. Where a low-lying state had two or more unpaired electrons on separate atoms, one start with those opposed was tried as well. The values of HSE06+D3(BJ), rev-vdW-DF2, RPBE+D3(0) are single points at those structures, from r²SCAN+rVV10's lowest spin state and any of another total within 0.4 eV, and not their own minima or saddles. D3 is added by the library dftd3, with no three-body term. Each value under energies includes the change that r²SCAN+rVV10 gave on a shifted 2×2 k-mesh. The periodic cell is neutral, with one guest, and the sheet free-standing, with no substrate or field. Spin is collinear, with no spin–orbit coupling. Energies are static, with no zero-point or thermal terms, except where they say so.", "search": "The learned potential PET-MAD-S 1.6 proposed the structures. It relaxed the gas from 36 random places and turns within the sheet, each at a fixed height and within 2.1 Å of the defect's middle, and from ten above it. From 3 of the lowest of those in which the gas and the sheet stayed whole, it pulled the gas out to both sides, which gave 1 whole way through. r²SCAN+rVV10 followed the lowest from end to end, by our own optimiser: each image was relaxed across the path, with a spring to its proposed place, and the saddles of any highest humps were then converged with no spring. A saddle's order was tested only in the gas's own vibrations. Minima were relaxed in r²SCAN+rVV10 with every atom free and the cell fixed. No way was tried on which the gas comes out in pieces or changes atoms with the sheet, and reactions weren't searched for, so a lower route or minimum may exist.", "lab_check": "This kind missed four of its five marks against measurements, in r²SCAN+rVV10, one of them only for want of two rates. The barriers out of bilayer silica's cage for Ar, Kr and Xe are 1% under, 11% over and 22% over those that we infer from release temperatures on Ru (Zhong et al., Adv. Funct. Mater. 29, 1806583), so their rise from Ar to Xe is 57% too steep. Ten wells on graphene are 19% deeper in all than values scaled from graphite's, and neon's twice as deep. Three wells' heights are within 4%. Of twelve measured limits on rates through perfect sheets, ten are met, and for two we have no rate. We found no measured barrier for a known vacancy, boundary or hole, so those are unchecked.", "known_errors": "The search can miss a lower path or minimum. Eight random cases were searched again, harder and from another seed: seven gave the same within 2 meV, and one a top 16% higher. In cells 1.8 times as large, three cases on graphene and h-BN had tops and wells within 7%. The other functionals are at the main one's lattice constant, so part of their spread is strain. In graphene and h-BN, RPBE gains about 0.8 eV for each Å by which the sheet's bonds lengthen in all, which can be most of a low barrier, and rev-vdW-DF2 a third of that. On the chalcogenides that turns the relaxations' noise into up to 0.01 eV, or all of helium's well. ", "definitions": "Energies count from the free, relaxed gas and the empty sheet, unless they say otherwise. The path runs from above the sheet to below it. A height is that of the gas's centre of mass over the sheet's middle plane, as that lies about the opening. A well is a minimum in which the gas is whole, and none of its atoms lies within 1.2 times their covalent radii's sum of one of the sheet's. A minimum that fails that test counts as bonded, but for a noble gas's. The energy that is simply called the well's is that of the lowest before the path's first hump, or where the faces are alike, of any deeper one after its last, whose mirror image would come first. One within the opening is any between the first and last humps, and can lie outside the sheet. The contacts are the shortest, and the tightest for the atoms' covalent radii, and needn't be whole shells. An element's widening is the mean move, away from the gas and within the sheet's plane, of its atom that is nearest to the gas and any up to 0.3 Å further.", "empty_sheet": {"cell": "Mo27Se53O1", "lattice_constant_A": 3.308, "faces_are_alike": false, "widest_straight_channel_radius_to_the_nuclei_A": 1.84, "cell_moment_muB": 0, "gap_between_the_cells_levels_at_Γ_eV": {"r²SCAN+rVV10": 1.53, "HSE06+D3(BJ)": 1.89}, "about": "It was relaxed from the lowest form that an earlier search, in our DFT code, had found from starts near the plain cut. One whose atoms have hopped to other sites could be lower.", "largest_move_as_the_opening_relaxed_A": 0.25}, "free_gas": {"moment_muB": 0}, "outcome": "In r²SCAN+rVV10 the cell's moment at the top isn't that of the empty sheet and the free gas, so the top and any rate assume that the spin changes freely on the way.", "energies": {"top_over_the_free_gas_eV": {"r²SCAN+rVV10": 8.5, "HSE06+D3(BJ)": 8.04, "rev-vdW-DF2": 8.34, "RPBE+D3(0)": 8.85}, "well_over_the_free_gas_eV": {"r²SCAN+rVV10": -0.16, "HSE06+D3(BJ)": -0.197, "rev-vdW-DF2": -0.155, "RPBE+D3(0)": -0.15}, "well_after_the_top_over_the_free_gas_eV": {"r²SCAN+rVV10": -0.089, "HSE06+D3(BJ)": -0.127, "rev-vdW-DF2": -0.087, "RPBE+D3(0)": -0.095}, "top_over_the_well_eV": {"r²SCAN+rVV10": 8.66, "HSE06+D3(BJ)": 8.23, "rev-vdW-DF2": 8.49, "RPBE+D3(0)": 9.0}}, "the_gas's_vibrations_per_cm": {"about": "Harmonic, with the sheet held still, and negative where imaginary. Those under about 100 are within the noise.", "at_the_top": [189, 347], "along_the_path": 114}, "what_zero_point_energy_would_add_to_the_top_eV": 0.033, "rates": {"about": "Passages a second through one opening, from the gas at 1 bar, by harmonic transition-state theory with no tunnelling: the prefactor times exp(−top/kT). The prefactor has the ideal gas's free energy, and its vibrations and zero-point energy, free and at the top, with the sheet held still and soft or imaginary modes taken as at least 50 cm⁻¹. It counts one saddle, however many alike there are, and assumes that the opening is empty, so it's rough, by a factor of ten or more. A method whose rate would exceed that at which the gas arrives at the channel is left out.", "at_25_C": {"the_gas's_entropy_J_per_mol_K": 155, "log10_of_arrivals_per_s": 8.4, "log10_of_the_prefactor_per_s": 5.5, "log10_of_the_rate_per_s": {"r²SCAN+rVV10": -138.1, "HSE06+D3(BJ)": -130.4, "rev-vdW-DF2": -135.4, "RPBE+D3(0)": -144.1}, "spread_in_decades": 13.7}, "at_400_C": {"the_gas's_entropy_J_per_mol_K": 172, "log10_of_arrivals_per_s": 8.2, "log10_of_the_prefactor_per_s": 5.8, "log10_of_the_rate_per_s": {"r²SCAN+rVV10": -57.9, "HSE06+D3(BJ)": -54.4, "rev-vdW-DF2": -56.7, "RPBE+D3(0)": -60.5}, "spread_in_decades": 6.1}}, "well_before_the_top": {"height_A": 4.25, "from_the_axis_A": 0.02, "closest_contacts_A": ["Ar to O 3.16", "Ar to Se 4.03", "Ar to Se 4.03", "Ar to Se 4.04", "Ar to Se 4.05", "Ar to Se 4.06"], "bader_charge_e": -0.01, "largest_move_of_a_sheet_atom_A": 0.01, "cell_moment_muB": 0, "gap_between_the_cells_levels_at_Γ_eV": {"r²SCAN+rVV10": 1.53, "HSE06+D3(BJ)": 1.89}}, "well_after_the_top": {"height_A": -4.94, "from_the_axis_A": 2.27, "closest_contacts_A": ["Ar to Se 3.83", "Ar to Se 3.84", "Ar to Se 3.92"], "bader_charge_e": -0.01, "largest_move_of_a_sheet_atom_A": 0.0, "cell_moment_muB": 0, "gap_between_the_cells_levels_at_Γ_eV": {"r²SCAN+rVV10": 1.54, "HSE06+D3(BJ)": 1.89}}, "top_of_the_path": {"height_A": -1.22, "from_the_axis_A": 1.3, "closest_contacts_A": ["Ar to Mo 2.44"], "bader_charge_e": -0.06, "widening_A": {"Mo": 1.67}, "largest_move_of_a_sheet_atom_A": 1.68, "sheet_bonds_opened": ["Mo–O from 2.07 to 3.99 Å", "Mo–Se from 2.54 to over 5 Å"], "sheet_bonds_made": ["Mo–Se from 4.30 to 2.79 Å", "Mo–Se from 4.24 to 2.60 Å"], "cell_moment_muB": {"r²SCAN+rVV10": 2.0, "HSE06+D3(BJ)": 2.0, "rev-vdW-DF2": 2.0, "RPBE+D3(0)": 2.0}, "gap_between_the_cells_levels_at_Γ_eV": {"r²SCAN+rVV10": 0.56, "HSE06+D3(BJ)": 1.02}, "energy_of_deforming_the_sheet_alone_eV": 6.4}, "path": {"about": "In r²SCAN+rVV10 on the quicker settings and the coarser mesh, with the smearing's entropy. Here energies count from the first image, in which the gas is already near the sheet, at about -0.13 eV from the free gas. The images include the saddles that were climbed. The others are only roughly relaxed, on springs, and can lie a few per cent over those. Of two humps that mirror each other only one was climbed. ", "images_cell_moment_muB": [0.0, 0.0, 0.0, 0.0, 0.0, 0.0, 0.0, 0.0, 0.0, 0.0, 0.0, 0.0, 0.0, 2.0, 0.0, 0.0, 0.0, 0.0, 0.0, 0.0, 0.0, 0.0, 0.0], "saddles": [{"eV": 8.59}]}, "structures": {"about": "Cartesian positions in Å, from r²SCAN+rVV10, of the guest and then of 24 of the sheet's atoms about its way.", "cell": [[14.884, 8.593, 0.0], [-14.884, 8.593, 0.0], [0.0, 0.0, 17.0]], "empty": ["Mo 3.29 -1.90 -0.03", "Mo 1.55 0.90 -0.10", "Se 3.21 0.01 1.62", "Se 3.30 0.01 -1.69", "Mo 4.94 0.96 0.00", "Mo -1.55 0.90 -0.10", "O 0.00 0.00 0.94", "Se 0.00 0.00 -1.90", "Se -1.61 2.77 1.62", "Se -1.66 2.85 -1.69", "Mo 0.00 3.79 -0.03", "Se 1.61 2.77 1.62", "Se 1.66 2.85 -1.69", "Mo 3.30 3.79 0.00", "Se 4.94 2.85 1.67", "Se 4.97 2.87 -1.65", "Mo -3.29 -1.90 -0.03", "Se -1.59 -2.78 1.62", "Se -1.64 -2.87 -1.69", "Mo 0.00 -1.79 -0.10", "Se 1.59 -2.78 1.62", "Se 1.64 -2.87 -1.69", "Se -3.21 0.01 1.62", "Se -3.30 0.01 -1.69"], "well_before_the_top": ["Ar 0.00 0.02 4.09", "Mo 3.29 -1.90 -0.03", "Mo 1.55 0.90 -0.10", "Se 3.20 0.01 1.62", "Se 3.30 0.01 -1.69", "Mo 4.94 0.96 0.00", "Mo -1.55 0.90 -0.10", "O 0.00 0.00 0.93", "Se 0.00 0.00 -1.91", "Se -1.61 2.77 1.62", "Se -1.66 2.86 -1.69", "Mo 0.00 3.79 -0.03", "Se 1.61 2.77 1.62", "Se 1.66 2.86 -1.69", "Mo 3.30 3.79 0.00", "Se 4.94 2.85 1.67", "Se 4.97 2.87 -1.65", "Mo -3.29 -1.90 -0.03", "Se -1.59 -2.78 1.62", "Se -1.64 -2.87 -1.69", "Mo 0.00 -1.79 -0.10", "Se 1.59 -2.78 1.62", "Se 1.64 -2.87 -1.69", "Se -3.20 0.01 1.62", "Se -3.30 0.01 -1.69"], "well_after_the_top": ["Ar 1.95 1.15 -5.10", "Mo 3.29 -1.90 -0.03", "Mo 1.55 0.90 -0.10", "Se 3.20 0.01 1.62", "Se 3.30 0.01 -1.69", "Mo 4.93 0.96 0.00", "Mo -1.55 0.90 -0.10", "O 0.00 0.00 0.94", "Se 0.00 0.00 -1.90", "Se -1.61 2.77 1.62", "Se -1.66 2.85 -1.69", "Mo 0.00 3.79 -0.03", "Se 1.61 2.77 1.62", "Se 1.66 2.86 -1.69", "Mo 3.30 3.79 0.01", "Se 4.94 2.85 1.67", "Se 4.97 2.87 -1.65", "Mo -3.29 -1.90 -0.03", "Se -1.59 -2.78 1.62", "Se -1.64 -2.87 -1.69", "Mo 0.00 -1.79 -0.10", "Se 1.59 -2.78 1.62", "Se 1.64 -2.87 -1.69", "Se -3.21 0.01 1.62", "Se -3.30 0.01 -1.69"], "top_of_the_path": ["Ar 1.13 0.65 -1.42", "Mo 3.42 -1.98 -0.13", "Mo 3.00 1.73 -0.27", "Se 3.36 -0.05 1.47", "Se 3.85 -0.15 -1.85", "Mo 5.33 0.74 -0.01", "Mo -1.84 0.71 -0.30", "O -0.38 -0.22 0.58", "Se -1.00 -0.57 -2.44", "Se -1.52 2.62 1.44", "Se -1.63 2.79 -1.77", "Mo 0.00 3.95 -0.13", "Se 1.64 2.93 1.47", "Se 1.79 3.41 -1.85", "Mo 3.31 4.25 -0.01", "Se 4.81 2.78 1.57", "Se 4.93 2.84 -1.61", "Mo -3.46 -2.00 -0.04", "Se -1.71 -2.84 1.59", "Se -1.94 -3.12 -1.75", "Mo -0.31 -1.95 -0.30", "Se 1.51 -2.63 1.44", "Se 1.60 -2.81 -1.77", "Se -3.31 -0.06 1.59", "Se -3.68 -0.12 -1.75"]}, "run_times": ["r²SCAN+rVV10 relaxations of the perfect sheet's unit in VASP, at eight lattice constants (3 atoms): 997 s on 32 vCPUs (AMD EPYC).", "r²SCAN+rVV10 relaxation in VASP, with any trials of other spin states, 6 runs (81 to 82 atoms): 749 to 20,026 s each on 32 vCPUs (AMD EPYC, Intel Xeon).", "a search for resting places and paths, by the learned potential PET-MAD-S 1.6 (82 atoms): 935 s on 8 vCPUs (Intel Xeon).", "r²SCAN+rVV10 relaxation of one image across its path, in VASP, 23 runs (82 atoms): 663 to 5,331 s each on 16 vCPUs (AMD EPYC, Intel Xeon).", "r²SCAN+rVV10 search for a saddle in VASP, with the guest's vibrations and any trials of other spin states there (82 atoms): 11,842 s on 32 vCPUs (Intel Xeon).", "single points in VASP, with any trials of other spin states, by r²SCAN+rVV10, rev-vdW-DF2, RPBE+D3(0), 4 runs (81 to 82 atoms): 3,492 to 26,891 s each on 16 vCPUs (AMD EPYC).", "single points in VASP, with any trials of other spin states, by r²SCAN+rVV10, HSE06+D3(BJ), 4 runs (81 to 82 atoms): 2,602 to 23,348 s each on 32 vCPUs (AMD EPYC, Intel Xeon).", "single points in VASP, with any trials of other spin states, by r²SCAN+rVV10 (81 atoms): 5,779 s on 16 vCPUs (Intel Xeon).", "single points in VASP, with any trials of other spin states, by r²SCAN+rVV10, rev-vdW-DF2, RPBE+D3(0) (1 atoms): 241 s on 8 vCPUs (AMD EPYC).", "single points in VASP, with any trials of other spin states, by r²SCAN+rVV10, HSE06+D3(BJ) (1 atoms): 191 s on 8 vCPUs (AMD EPYC).", "single points in VASP, with any trials of other spin states, by r²SCAN+rVV10 (1 atoms): 88 s on 8 vCPUs (AMD EPYC)."]}